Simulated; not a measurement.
{"material": "amorphous SiO₂/largely crystalline HfO₂ with an oxide layer of 75% La and 25% Dy", "family": "dipole layers between amorphous silica and largely crystalline hafnia", "design": {"dopant": "La", "codopant": "Dy", "share": 25}, "added_cations_1e14_per_cm2": {"Dy": 1.81, "La": 5.44}, "method": "Learned potentials made this structure. NEP89 quenched the two films, and PET-MAD relaxed them, and then, with every mass set to 25 u, melted the middle of the stack at 5000 K, held it at 3200 K for 4.5 ps, cooled it to 1400 K in 9 ps and then to 100 K, and relaxed it. r²SCAN in our DFT code at 500 eV (PAW, Γ point, dipole correction) then relaxed it for up to 12 steps, towards 0.12 eV/Å. Atoms tagged 0 stayed where the potentials put them, and those tagged 2 moved as one body. The undoped stacks' and crystalline oxides' values were calculated beforehand in our DFT code, with the same PAW files. A threshold shift is the vacuum step of a blank, which is the same stack with a layer of HfO₂, less this stack's. The learned potential is poor for open 4f shells, so it melted Y in place of Dy, and only the DFT relaxation tells the two apart. There Dy is trivalent, with its 4f electrons held in the core, so their levels are left out of the gap.", "check_against_measurements": "This method missed its check: for six elements, differences between mean shifts were 0.32 V off, where 0.25 was allowed and predicting no change gives 0.44. That supports a large change's direction, and not its size. The other quantities are unchecked. Measured with Dy alone, in other stacks: about −0.25 V from a 1 nm cap, of which an unknown share reached the interface (Van Elshocht et al., Journal of Vacuum Science and Technology B 27, 209, 2009).", "limits": "There is no silicon channel, gate metal or fixed charge, and the layer was put at the interface by hand. The potentials have no explicit long-range electrostatics. PET-MAD's energies favour large dipoles more than r²SCAN's do, so it probably exaggerates differences between layers. The slab's free faces can set its gap. The melt's height is fixed by an assumed volume for each oxide, which the added thickness mostly repeats.", "note": "This is one small glass. Its step scatters from glass to glass by 0.6 to 1.2 V, depending on the layer, so only the mean of many is a prediction. A state's shares are as our DFT code divides it among the atoms, and another division would give other shares.", "caution": "Some of these results are doubtful; see the notes after them.", "zero_of_the_shifts": "The blank only adds HfO₂ to HfO₂, which should shift nothing, yet its vacuum step lies 0.26 ± 0.05 V from that of the stack with no layer, for an unknown cause. So the zero of these shifts is unsure by about that much, and those from the blank were mostly more negative than the measured ones.", "threshold_shift_of_all_cells_V": {"mean": -0.62, "standard_error": 0.06, "cells": 127, "mean_from_the_stack_with_no_layer": -0.359}, "r2SCAN": {"vacuum_step_hafnia_less_silica_eV": -1.736, "slab_gap_eV": 3.862, "highest_filled_state_shares": {"O": 0.95, "Si": 0.04, "Hf": 0.0, "Dy": 0.0, "La": 0.01}, "lowest_empty_state_shares": {"O": 0.41, "Si": 0.0, "Hf": 0.53, "Dy": 0.0, "La": 0.06}, "threshold_shift_V": -0.122, "largest_force_left_eV_per_angstrom": 0.298, "dopants": {"Dy": {"effective_coordination_number": 5.85, "oxygen_bond_angstrom": 2.265, "share_of_its_oxygens_on_Si": 0.46, "share_of_its_oxygens_on_Hf": 0.62}, "La": {"effective_coordination_number": 5.03, "oxygen_bond_angstrom": 2.402, "share_of_its_oxygens_on_Si": 0.64, "share_of_its_oxygens_on_Hf": 0.32}}, "Si_O_Si_bridges": 40, "oxygens_on_one_Si": 16, "O_O_bonds": 0}, "structure_from_the_learned_potentials": {"cell_angstrom": [10.5, 10.5, 30.0], "elements": "O O Si O Si O O O O O Si Si O O O O O O O Si O O Si O O O O O Si O O O O Si O Si O Si O O Si O O O Si O O O Si O Si Si Si Si Si O O O O O O O O O Si Si Si Si O Si O Si Hf O O O Hf Hf O O O O O O Hf Hf O O O O O O O O O O O O O O O Hf Hf O O Hf Hf O O Hf Hf O O O Hf O O Hf Hf Hf O Hf O O O O O Hf O O Hf Hf O Hf O O O O Hf Hf O O Hf Hf Dy O O O O La La O O La La La O O O La Dy O O O", "tags": "00010011011110000011101100110101000001010110010010111111110011111000000011221221212122212111122122222211211112222122112211212112221121111212111211111111111111111111", "positions_angstrom": [[3.497, 2.172, 6.537], [4.709, 10.22, 8.864], [0.591, 2.062, 8.899], [7.471, 2.578, 9.757], [2.102, 1.363, 6.547], [1.678, 7.81, 5.439], [0.661, 2.086, 10.486], [3.457, 4.335, 12.6], [9.574, 1.588, 8.555], [8.717, 0.34, 10.667], [6.879, 4.051, 10.073], [9.135, 5.483, 11.911], [5.573, 4.018, 11.06], [1.025, 2.388, 5.882], [9.637, 4.157, 6.63], [4.038, 8.484, 6.091], [7.383, 0.137, 8.506], [5.687, 0.768, 6.697], [4.969, 8.589, 10.827], [4.763, 5.079, 11.985], [10.009, 6.215, 10.736], [10.448, 8.305, 9.172], [4.449, 1.005, 9.855], [7.917, 4.866, 11.024], [1.365, 6.654, 7.82], [8.922, 6.267, 8.251], [8.278, 8.117, 10.332], [2.397, 7.936, 10.093], [2.509, 8.99, 6.197], [5.087, 1.088, 16.787], [2.26, 10.498, 5.672], [3.092, 0.895, 10.65], [4.19, 7.248, 8.468], [8.236, 1.189, 9.374], [9.948, 6.637, 5.904], [6.011, 10.142, 7.838], [7.526, 5.428, 6.21], [3.991, 7.538, 10.073], [5.747, 3.474, 6.612], [2.428, 5.77, 14.709], [4.978, 2.168, 7.152], [8.678, 6.48, 13.121], [9.997, 4.33, 12.675], [4.911, 2.234, 8.795], [9.001, 5.64, 6.759], [9.803, 9.325, 12.398], [5.216, 6.1, 6.572], [1.629, 1.094, 8.096], [10.403, 3.368, 13.917], [0.963, 3.523, 8.259], [2.668, 6.619, 16.157], [9.363, 7.155, 9.567], [2.847, 4.3, 14.076], [5.533, 9.793, 11.784], [8.583, 9.381, 11.373], [4.227, 6.21, 10.96], [5.524, 5.655, 13.336], [9.958, 1.842, 13.75], [6.573, 4.87, 8.665], [2.074, 9.091, 7.75], [4.104, 6.07, 16.835], [7.114, 9.4, 12.165], [10.099, 4.071, 15.364], [6.728, 3.091, 15.957], [6.512, 1.865, 16.924], [6.244, 4.941, 7.058], [4.938, 7.596, 7.1], [1.471, 7.997, 8.745], [6.199, 8.6, 7.372], [1.042, 6.544, 6.221], [1.518, 5.007, 5.937], [0.704, 3.779, 6.657], [9.867, 8.907, 20.43], [2.682, 2.33, 18.729], [6.335, 6.453, 22.746], [9.835, 3.93, 22.556], [6.316, 3.727, 20.398], [8.085, 5.338, 23.038], [8.081, 9.217, 24.491], [8.089, 7.747, 20.736], [6.335, 3.929, 22.554], [8.02, 2.555, 20.636], [2.834, 6.452, 22.747], [7.788, 0.777, 16.942], [4.584, 5.339, 23.038], [1.083, 0.09, 23.023], [8.088, 6.778, 24.558], [8.062, 5.06, 20.89], [9.834, 1.21, 22.738], [4.608, 10.2, 20.86], [6.31, 5.166, 18.891], [9.782, 10.225, 18.863], [4.528, 5.085, 20.822], [4.582, 9.218, 24.495], [4.584, 6.777, 24.561], [9.836, 2.273, 18.869], [6.332, 9.181, 22.542], [4.583, 3.964, 24.507], [9.835, 6.456, 22.736], [4.582, 1.522, 24.552], [9.835, 9.184, 22.54], [6.335, 7.928, 24.128], [4.409, 6.174, 19.034], [3.749, 3.648, 15.254], [2.834, 9.179, 22.541], [7.243, 9.157, 17.051], [9.848, 3.646, 20.431], [1.055, 5.05, 20.844], [1.562, 3.31, 14.01], [1.083, 5.338, 23.036], [9.835, 7.926, 24.123], [1.085, 3.964, 24.508], [1.084, 1.522, 24.554], [2.748, 4.886, 18.891], [2.834, 7.927, 24.128], [2.833, 1.205, 22.736], [8.125, 10.328, 20.878], [8.203, 1.081, 19.225], [9.834, 2.672, 24.136], [6.334, 2.671, 24.134], [1.033, 1.261, 16.964], [1.048, 1.005, 19.102], [8.083, 3.964, 24.51], [9.783, 4.999, 18.881], [2.832, 3.928, 22.552], [4.76, 7.729, 20.308], [2.773, 7.432, 18.895], [4.582, 0.089, 23.022], [1.079, 6.777, 24.558], [6.334, 1.205, 22.74], [8.143, 6.324, 19.289], [2.811, 3.591, 20.454], [8.084, 1.522, 24.556], [2.854, 8.888, 20.387], [1.053, 10.281, 20.845], [8.792, 8.706, 15.872], [1.068, 7.768, 20.662], [1.083, 9.217, 24.494], [1.035, 6.333, 19.179], [8.084, 0.092, 23.022], [6.511, 10.205, 18.868], [1.306, 6.106, 16.981], [6.386, 8.921, 20.438], [2.834, 2.671, 24.132], [4.512, 0.99, 19.008], [1.724, 0.06, 14.194], [4.638, 2.588, 20.506], [5.614, 0.717, 11.024], [2.713, 10.187, 18.871], [6.691, 7.713, 13.887], [10.282, 0.174, 15.328], [5.861, 8.901, 15.771], [2.667, 8.173, 15.843], [3.7, 10.109, 15.231], [1.14, 0.487, 11.898], [9.575, 6.362, 15.432], [4.845, 9.619, 13.224], [9.81, 7.489, 18.827], [6.869, 7.728, 18.453], [1.728, 3.431, 16.822], [5.678, 4.86, 15.585], [6.544, 2.354, 18.548], [7.354, 6.251, 15.658], [1.076, 2.487, 20.648]]}, "structure_after_r2SCAN": {"cell_angstrom": [10.5, 10.5, 30.0], "elements": "O O Si O Si O O O O O Si Si O O O O O O O Si O O Si O O O O O Si O O O O Si O Si O Si O O Si O O O Si O O O Si O Si Si Si Si Si O O O O O O O O O Si Si Si Si O Si O Si Hf O O O Hf Hf O O O O O O Hf Hf O O O O O O O O O O O O O O O Hf Hf O O Hf Hf O O Hf Hf O O O Hf O O Hf Hf Hf O Hf O O O O O Hf O O Hf Hf O Hf O O O O Hf Hf O O Hf Hf Dy O O O O La La O O La La La O O O La Dy O O O", "tags": "00010011011110000011101100110101000001010110010010111111110011111000000011221221212122212111122122222211211112222122112211212112221121111212111211111111111111111111", "positions_angstrom": [[3.497, 2.172, 6.537], [4.709, 10.22, 8.864], [0.591, 2.062, 8.899], [7.502, 2.571, 9.773], [2.102, 1.363, 6.547], [1.678, 7.81, 5.439], [0.659, 2.072, 10.476], [3.236, 4.012, 12.167], [9.574, 1.588, 8.555], [8.696, 0.272, 10.641], [6.806, 4.0, 10.018], [9.08, 5.296, 11.752], [5.455, 3.842, 10.895], [1.025, 2.388, 5.882], [9.637, 4.157, 6.63], [4.038, 8.484, 6.091], [7.383, 0.137, 8.506], [5.687, 0.768, 6.697], [5.033, 8.494, 10.763], [4.584, 4.826, 11.821], [9.953, 6.164, 10.689], [10.448, 8.305, 9.172], [4.462, 1.006, 9.842], [7.709, 4.955, 10.965], [1.365, 6.654, 7.82], [8.922, 6.267, 8.251], [8.194, 8.081, 10.266], [2.397, 7.93, 10.099], [2.509, 8.99, 6.197], [4.497, 0.429, 16.211], [2.26, 10.498, 5.672], [3.103, 0.866, 10.609], [4.19, 7.248, 8.468], [8.236, 1.189, 9.374], [9.948, 6.637, 5.904], [6.011, 10.142, 7.838], [7.526, 5.428, 6.21], [3.986, 7.481, 10.064], [5.747, 3.474, 6.612], [2.034, 5.211, 14.201], [4.978, 2.168, 7.152], [8.655, 6.125, 13.084], [9.832, 3.961, 12.221], [4.911, 2.234, 8.795], [9.001, 5.64, 6.759], [9.644, 9.109, 12.348], [5.216, 6.1, 6.572], [1.629, 1.094, 8.096], [10.167, 2.91, 13.407], [0.963, 3.523, 8.259], [2.197, 5.969, 15.674], [9.337, 7.156, 9.548], [2.58, 3.786, 13.606], [5.452, 9.76, 11.737], [8.451, 9.325, 11.326], [4.202, 6.142, 10.953], [5.312, 5.214, 13.25], [9.653, 1.419, 13.204], [6.573, 4.87, 8.665], [2.074, 9.091, 7.75], [3.642, 5.516, 16.345], [7.018, 9.345, 12.171], [9.867, 3.54, 14.873], [6.266, 2.405, 15.494], [5.97, 1.106, 16.341], [6.244, 4.941, 7.058], [4.938, 7.596, 7.1], [1.471, 7.997, 8.745], [6.199, 8.6, 7.372], [1.042, 6.544, 6.221], [1.518, 5.007, 5.937], [0.704, 3.779, 6.657], [9.255, 8.059, 19.743], [2.156, 1.5, 18.132], [5.751, 5.579, 22.085], [9.251, 3.056, 21.895], [5.745, 2.87, 19.729], [7.501, 4.463, 22.377], [7.496, 8.342, 23.831], [7.541, 6.875, 19.994], [5.751, 3.054, 21.893], [7.446, 1.702, 20.043], [2.25, 5.578, 22.086], [7.17, -0.051, 16.355], [4.0, 4.464, 22.377], [0.499, -0.784, 22.363], [7.504, 5.904, 23.897], [7.448, 4.231, 20.16], [9.25, 0.335, 22.077], [4.014, 9.366, 20.218], [5.688, 4.262, 18.113], [9.177, 9.377, 18.191], [4.018, 4.231, 20.199], [3.998, 8.343, 23.834], [4.0, 5.903, 23.9], [9.221, 1.428, 18.253], [5.748, 8.306, 21.881], [3.998, 3.09, 23.846], [9.25, 5.581, 22.075], [3.998, 0.648, 23.891], [9.251, 8.309, 21.879], [5.751, 7.053, 23.467], [3.881, 5.428, 18.49], [3.458, 3.152, 14.801], [2.25, 8.304, 21.88], [6.737, 8.245, 16.55], [9.26, 2.8, 19.768], [0.49, 4.192, 20.213], [1.333, 2.744, 13.445], [0.499, 4.464, 22.376], [9.251, 7.051, 23.462], [0.501, 3.09, 23.848], [0.5, 0.647, 23.894], [2.247, 4.078, 18.294], [2.25, 7.052, 23.468], [2.249, 0.33, 22.075], [7.537, 9.453, 20.234], [7.616, 0.242, 18.61], [9.25, 1.797, 23.475], [5.75, 1.796, 23.473], [0.466, 0.556, 16.387], [0.48, 0.202, 18.426], [7.499, 3.089, 23.849], [9.244, 4.174, 18.23], [2.248, 3.054, 21.892], [4.113, 6.897, 19.856], [2.2, 6.618, 18.341], [3.998, -0.786, 22.361], [0.495, 5.902, 23.897], [5.75, 0.331, 22.079], [7.512, 5.458, 18.514], [2.259, 2.746, 19.811], [7.5, 0.647, 23.895], [2.24, 8.09, 19.75], [0.463, 9.43, 20.181], [8.211, 8.123, 15.165], [0.416, 6.92, 20.005], [0.499, 8.342, 23.833], [0.482, 5.474, 18.589], [7.5, -0.783, 22.362], [5.923, 9.355, 18.243], [0.913, 5.273, 16.489], [5.778, 8.048, 19.801], [2.25, 1.796, 23.471], [3.954, 0.174, 18.416], [1.397, -0.356, 13.806], [4.073, 1.738, 19.918], [5.622, 0.689, 10.998], [2.149, 9.373, 18.209], [6.594, 7.248, 13.455], [9.708, -0.412, 14.642], [5.356, 8.045, 15.292], [1.914, 7.509, 15.445], [3.186, 9.371, 14.881], [1.116, 0.231, 11.604], [9.333, 5.844, 15.349], [4.585, 9.592, 13.05], [9.205, 6.648, 18.006], [6.022, 6.866, 17.993], [1.388, 2.665, 16.19], [5.403, 4.338, 15.42], [5.974, 1.518, 17.991], [7.11, 5.716, 15.853], [0.498, 1.657, 19.979]]}, "notes_on_the_results": {"known_limit": "Where our DFT code holds a lanthanide's 4f shell in the core, it uses pslibrary's PAW files with an added f projector. That projector was set by agreement with VASP, so a repeat in VASP isn't wholly independent. "}, "run_times": ["melt and quench of 2 cells with the learned potential PET-MAD, 64 runs (164 atoms): 2,838 to 6,521 s each on 4 vCPUs (AMD EPYC, Intel Xeon).", "r²SCAN relaxation in our DFT code, 127 runs (164 atoms): 148 to 838 s each on 16 vCPUs (AMD EPYC, Intel Xeon).", "HSE06 single point in our DFT code, 4 runs (164 atoms): 502 to 893 s each on 16 vCPUs (AMD EPYC, Intel Xeon)."]}